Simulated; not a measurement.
{"formula": "Sr3Ag9Al2", "space_group": "Immm", "property": "Bader charges", "method": {"name": "r²SCAN, with Bader's analysis of the density", "program": "our DFT code", "known_error": "In our tests on over 100 crystals, our DFT code's and VASP's mean charges of an element differed by 0.01 e in the median, and by about 0.3 e at most, in perchlorates, where our DFT code's match a calculation with all the electrons."}, "notes": ["Sites are numbered by element in the order of the structure's list, and are given only where an element's atoms differ by 0.05 e or more.", "A Bader charge is not an oxidation state: in a salt it's usually smaller, and in an alloy it also counts how the atoms share the space.", "Our own script averages the atoms' charges, and gives any maximum of the density on a bond between two like atoms of a non-metal or metalloid to those atoms.", "Electrons between the atoms, as in an electride, count as an atom's unless the density has a maximum there."], "values": {"mean_charges_e": {"Sr": 1.39, "Ag": -0.62, "Al": 0.69}, "charges_of_unlike_sites_e": {"Ag1": -0.44, "Ag2": -0.58, "Ag3": -0.7}, "mean_basin_volumes_Å3": {"Sr": 19.5, "Ag": 24.8, "Al": 16.4}}, "structure": {"cell": {"a": 4.628, "b": 10.166, "c": 13.355}, "sites": [["Sr", "2a", 0, 0, 0], ["Sr", "4i", 0, 0, 0.3044], ["Ag", "2d", 0.5, 0, 0.5], ["Ag", "8l", 0, 0.2804, 0.1193], ["Ag", "8l", 0, 0.3577, 0.3308], ["Al", "4h", 0, 0.2145, 0.5]], "relaxed_in": "r²SCAN", "starting_structure": "a calculated one from the Alexandria database"}, "ground_state": {"method": "r²SCAN", "program": "our DFT code", "energy_above_hull_meV_per_atom": 73, "magnetic_order": "none"}, "run_times": {"this_property": ["Our DFT code, r²SCAN single point with Bader charges (14 atoms, 288 k-points): 15 s on 16 vCPUs (AMD EPYC)."]}}